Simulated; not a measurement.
{"formula": "Ni2CoSe6", "space_group": "C2/m", "property": "Bader charges", "method": {"name": "r²SCAN+rVV10, with Bader's analysis of the density", "program": "our DFT code", "known_error": "In our tests on over 100 crystals, our DFT code's and VASP's mean charges of an element differed by 0.01 e in the median, and by about 0.3 e at most, in perchlorates, where our DFT code's match a calculation with all the electrons."}, "notes": ["A Bader charge is not an oxidation state: in a salt it's usually smaller, and in an alloy it also counts how the atoms share the space.", "Our own script averages the atoms' charges, and gives any maximum of the density on a bond between two like atoms of a non-metal or metalloid to those atoms.", "Electrons between the atoms, as in an electride, count as an atom's unless the density has a maximum there."], "structure": {"cell": {"a": 10.697, "b": 3.569, "c": 10.618, "beta": 121.68}, "sites": [["Ni", "4i", 0.3332, 0, 0.6672], ["Co", "2a", 0, 0, 0], ["Se", "4i", 0.1061, 0, 0.4385], ["Se", "4i", 0.2266, 0, 0.2249], ["Se", "4i", 0.44, 0, 0.1054]], "relaxed_in": "r²SCAN+rVV10", "starting_structure": "a calculated one from the Alexandria database"}, "values": {"mean_charges_e": {"Ni": 0.48, "Co": 0.55, "Se": -0.25}, "mean_basin_volumes_Å3": {"Ni": 10.3, "Co": 10.2, "Se": 23.6}}, "ground_state": {"method": "r²SCAN+rVV10", "program": "our DFT code", "energy_above_hull_meV_per_atom": 34, "magnetic_order": "none"}, "run_times": {"this_property": ["Our DFT code, r²SCAN+rVV10 single point with Bader charges (9 atoms, 540 k-points): 21 s on 16 vCPUs (AMD EPYC)."]}}